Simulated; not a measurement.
{"formula": "Cu2GeS3", "space_group": "P31m", "property": "plasma frequency and Fermi velocity", "method": {"name": "r²SCAN", "program": "The DFT code and BoltzTraP2 26.3.1", "known_error": "In our tests on 28 metals, its plasma frequencies missed the measured ones by 13% in the median and were mostly too high, most of all in the magnets Fe and FeSn, at 1.7 and 2.6 times the measured."}, "notes": ["BoltzTraP2 interpolated the bands from 814 irreducible k-points. The sums over the Fermi surface are at 300 K, without spin–orbit coupling. The plasma frequency is Drude's, unscreened. All electrons are taken to have one mean free path λ, which isn't calculated. Correlations that make electrons heavier are left out."], "values": {"plasma_frequency_eV": 1.22, "rms_fermi_velocity_1e5_m_per_s": 1.83, "resistivity_times_mean_free_path_1e-16_ohm_m2": 66.6, "lowest_plasma_frequency_eV": 1.03, "highest_plasma_frequency_eV": 1.3, "resistivity_times_mean_free_path_along_best_axis_1e-16_ohm_m2": 58.9, "resistivity_times_mean_free_path_along_worst_axis_1e-16_ohm_m2": 89.9}, "structure": {"cell": {"a": 6.454, "c": 6.15}, "sites": [["Cu", "1a", 0, 0, 0], ["Cu", "3c", 0.3291, 0, 0.4751], ["Ge", "2b", "1/3", "2/3", 0.0037], ["S", "1a", 0, 0, 0.3648], ["S", "2b", "1/3", "2/3", 0.3609], ["S", "3c", 0.3343, 0, 0.8456]], "relaxed_in": "r²SCAN", "starting_structure": "a calculated one from the Open Quantum Materials Database"}, "ground_state": {"method": "r²SCAN", "program": "dft", "energy_above_hull_meV_per_atom": 114, "magnetic_order": "none"}, "notes_on_the_results": {"notes": ["The plasma frequency is 1.30 eV in the ab plane and 1.03 along c, with a root mean square of 1.22. On their own k-mesh, these sums have 0.31 states per eV and atom at the Fermi level.", "The resistivity times λ is 58.9 × 10⁻¹⁶ Ω m² in the ab plane and 89.9 along c, with a harmonic mean of 66.6.", "The remaining notes are on the crystal's structure and ground state.", "Another structure of this formula, one from the Materials Project in space group Cc, lies 105 meV per atom below the crystal."]}, "run_times": {"this_property": ["r²SCAN single point with band energies, 7 runs (12 atoms, 252 k-points): from 12 s (bands at 52 k-points) to 36 s (bands at 320 k-points) on 16 vCPUs (AMD EPYC), summing to 3.1 min.", "BoltzTraP2, band interpolation and Boltzmann transport, 4 runs (12 atoms, 4 bands): from 3 s (52 irreducible k-points) to 7 s (814 irreducible k-points) on 4 vCPUs (AMD EPYC), summing to 16 s.", "Together these used 51 vCPU-minutes."]}}